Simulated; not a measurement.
{"property": "migration barrier of a dopant or an impurity", "host": "GaSb", "host_structure": "zinc-blende", "guest": "Cl", "defect": "interstitial Cl", "charge": 1, "unpaired_electrons": 0, "choice_of_charge": "A rough first look in r²SCAN tried the charges +1 and −1. This one was taken as the lowest of those over part of the gap. It needn't be the stable one at a given Fermi level.", "definition": "The highest point of the lowest path that was found on which the guest can travel without end in at least one direction, counted from the defect's lowest form (a form is a relaxed local minimum), at a fixed charge and spin. As for diffusion in equilibrium, the path needn't pass through that form, though a guest that starts there has to get out of it first. The guest may take a host atom's site while that atom stays beside it (within 3.3 Å for the lowest form, unless the path has a lower one, and about 4.7 Å on the way, or 0.3 Å more in the larger cell). It leaves out the energy to form the defect, and any trapping at others.", "method": "Plane-wave PAW DFT in our DFT code, on the host's r²SCAN lattice, with the supercell fixed and all atoms free. Forms were relaxed from many starts and joined by climbing-image elastic bands, in r²SCAN at 420 eV, in 64 sites with 2×2×2 k-points. The search then went on from its low forms and hops in 128 sites with one mean-value k-point. In all it took 73 relaxations and 64 bands in r²SCAN. r²SCAN's barrier is from single points on the deciding structures, at 520 eV with 2×2×2 k-points. HSE06's adds to each of those the change from r²SCAN to HSE06 in the 64-site cell, where both relaxed the forms and the bands. HSE06 had no search of its own. The barrier has no spin polarisation. Single points at 420 eV, with the searches' k-points, then tested the lowest form and the highest saddle against r²SCAN's triplet and, if that lay under 2.5 eV above, against a start with opposite spins. Warnings about magnetism can come from those. A charged cell has a uniform background, and no correction, which would nearly cancel in a barrier. There is no zero-point, thermal, spin–orbit or added dispersion term.", "known_errors": "Against measured barriers of interstitials, r²SCAN missed 13 in covalent semiconductors, mostly silicon, by 0.11 eV on average (at worst 0.75 too low); 5 of H, Li and He in TiO₂, SnO₂ and In₂O₃ by 0.42 eV on average (at worst 1.15 too low); and 10 loosely measured ones, most in nitrides, by 0.43 eV on average (at worst 1.15 too low). HSE06 did about as well. None was of a halogen or in HfO₂, ZrO₂ or Al₂O₃, and a measured barrier can include trapping or be along a harder direction. The search can miss a lower form or path. A second one, with other random starts and twice the effort, moved 3 of 97 barriers by over 0.1 eV. VASP, on the same structures, came within 0.02 eV of 18 r²SCAN barriers of closed-shell defects in hosts with a gap, on average, and 0.11 at worst.", "doubts": ["Some of these results are doubtful; see the notes after them."], "migration_barrier_eV": {"r2SCAN": null, "HSE06": 1.28}, "why_null": {"r2SCAN": "In r²SCAN, at the saddle, holes have spread into the host's valence band, so the defect doesn't hold this charge there."}, "path": {"about": "Structures and energies here are r²SCAN's as relaxed, before the final single points, and energies count from form A. A letter stands for all of a form's copies by symmetry, and a hop may be taken either way. Up to five of the lowest forms are listed, with those on the path. Other atoms than those named may lie well off their sites.", "forms": {"A": {"r2SCAN_energy_eV": 0.0, "is": "Cl between the sites. Nearest to the guest are 1 Ga at 2.33 Å and 1 Sb at 2.46 Å."}, "B": {"r2SCAN_energy_eV": -0.12, "is": "Cl between the sites. Nearest to the guest are 1 Ga at 2.32 Å and 1 Sb at 2.49 Å."}, "C": {"r2SCAN_energy_eV": 0.19, "is": "Cl between the sites. Nearest to the guest are 1 Ga at 2.33 Å and 1 Sb at 2.48 Å."}, "D": {"r2SCAN_energy_eV": 0.83, "is": "Cl between the sites. Nearest to the guest are 4 Ga at 2.62 to 2.70 Å and 6 Sb at 3.16 to 3.19 Å."}, "E": {"r2SCAN_energy_eV": 1.39, "is": "Cl between the sites. Nearest to the guest are 4 Sb at 2.81 to 2.83 Å and 6 Ga at 3.05 to 3.08 Å."}}, "hops": [{"hop": 1, "between": ["A", "D"], "largest_moves": "Cl by 2.1 Å", "r2SCAN_energies_along_it_eV": [0.0, 0.02, 0.04, 0.23, 0.7, 1.18, 0.96, 0.83], "is_the_highest": true}], "a_sequence_of_hops_that_repeats": [1, 1], "at_the_highest_saddle": "Nearest to the guest are 1 Ga at 2.41 Å, 3 Ga at 2.77 to 2.85 Å and 1 Sb at 3.00 Å.", "in_HSE06": "Its value is from another path than this one, which comes close in r²SCAN."}, "r2SCAN_as_relaxed_by_sites_in_the_supercell_eV": {"64": 1.19, "128": 1.3, "64, for the larger cell's form and saddle": 1.19}, "structures": {"about": "The cells are the host's r²SCAN ones. The atoms are those within 4.5 Å of the guest, in Å from it, as r²SCAN relaxed them. The saddle needn't lie beside the lowest form.", "space_group": "F-43m (216)", "conventional_cell_ang": [[6.132, 0.0, 0.0], [0.0, 6.132, 0.0], [0.0, 0.0, 6.132]], "supercell_ang": [[0.0, 12.265, 12.265], [12.265, 0.0, 12.265], [12.265, 12.265, 0.0]], "lowest_form": ["Cl 0.00 0.00 0.00", "Ga 0.76 -0.98 -1.98", "Sb -1.82 1.60 0.39", "Sb 2.08 -2.30 -0.10", "Ga 0.21 2.81 1.68", "Ga -3.00 -0.46 1.64", "Sb 1.76 1.04 2.96", "Ga 3.34 -0.52 1.44", "Sb -1.25 -1.98 2.96", "Sb 1.87 1.04 -3.19", "Ga 0.29 -3.56 1.44", "Sb -1.29 -2.08 -3.15", "Ga -2.87 2.66 -1.76", "Ga 3.32 2.55 -1.55", "Sb 1.76 4.10 -0.05"], "highest_saddle": ["Cl 0.00 0.00 0.00", "Ga -0.90 -1.58 -1.58", "Ga -1.28 1.73 1.73", "Ga 1.83 1.66 -1.43", "Ga 1.83 -1.43 1.66", "Sb -2.98 0.25 0.25", "Sb 0.40 0.13 -3.16", "Sb 0.40 -3.16 0.13", "Sb 0.29 3.25 0.14", "Sb 0.29 0.14 3.25", "Sb 3.39 0.12 0.12"]}, "notes_on_the_results": {"doubts": ["The final single points moved r²SCAN's barrier by -0.12 eV, so it depends on the k-points, or on which electronic state a run finds."]}, "warnings_in_any_run_including_those_set_aside": {"cutoff_below_recommended": "The cutoff of 420 eV is below the recommended 500 eV.", "barrier_in_doubt": "The path is highest at an end point, so it has no barrier, to the accuracy of force_tolerance.", "neb_end_point": "The last end point has a residual force of 0.22 eV/Å, so the barrier from this end point is underestimated.", "lost_moment": "An atom or the cell lost its initial magnetic moment.", "excitonic_instability": "At the first end point: This calculation may have missed a lower-energy state that has a band gap or unpaired electrons.", "gap_may_close": "The band gap may be spurious or overestimated because this calculation uses exact exchange with too few k-points."}, "run_times": ["a first look at one charge, with several r²SCAN relaxations side by side, in our DFT code (65 atoms): 754 s on 16 vCPUs (AMD EPYC).", "a stretch of the search, which is many r²SCAN relaxations and elastic bands, in our DFT code, 7 runs (65 to 129 atoms): 1,838 to 6,369 s each on 16 vCPUs (AMD EPYC).", "r²SCAN single point, in our DFT code, 2 runs (65 atoms): 85 to 87 s each on 16 vCPUs (AMD EPYC).", "r²SCAN single point, at the higher cutoff and on the finer mesh, in our DFT code, 6 runs (129 atoms): 208 to 289 s each on 16 vCPUs (AMD EPYC).", "relaxations in r²SCAN and then in HSE06, in our DFT code, 2 runs (65 atoms): 517 to 568 s each on 16 vCPUs (AMD EPYC).", "elastic bands in r²SCAN and then in HSE06, with their ends' relaxations, in our DFT code, 4 runs (65 atoms): 1,027 to 1,365 s each on 32 vCPUs (AMD EPYC).", "HSE06 single point, in our DFT code (65 atoms): 393 s on 16 vCPUs (AMD EPYC).", "r²SCAN single points that test a closed shell against spin-polarised states, in our DFT code (129 atoms): 543 s on 16 vCPUs (AMD EPYC).", "r²SCAN and HSE06 single points that test a closed shell against spin-polarised states, in our DFT code, 2 runs (65 atoms): 2,372 to 2,424 s each on 16 vCPUs (AMD EPYC).", "r²SCAN and HSE06 single points that test a closed shell against spin-polarised states, in our DFT code (65 atoms): 2,187 s on 32 vCPUs (AMD EPYC)."]}